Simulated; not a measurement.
{"formula": "Ca2P2O7", "space_group": "C2/m", "property": "band gap under pressure", "method": {"name": "r²SCAN, from cells of slightly less and more volume with the shape and atoms relaxed, at 0 K", "program": "dft", "known_error": "In our tests of r²SCAN on nine mostly stiff crystals without moments, the gap's dE/d ln V was on average 1.0 eV from the measured one and its dE/dP 7 meV per GPa, though a soft crystal's error per GPa can be many times that."}, "notes": ["The remaining notes are on the crystal's structure and ground state.", "The gap in r²SCAN is typically 20 to 30% too narrow, by our tests."], "caution": "The crystal's structure or ground state is in some doubt; see the notes after the results.", "values": {"gap_slope_with_pressure_meV_per_GPa": 46.1, "gap_slope_with_log_volume_eV": -4.54, "least_direct_gap_slope_with_log_volume_eV": -4.72, "hydrostatic_bulk_modulus_GPa": 98.4}, "structure": {"cell": {"a": 6.875, "b": 9.127, "c": 4.659, "beta": 100.85}, "sites": [["Ca", "4g", 0, 0.3083, 0], ["P", "4i", 0.214, 0, 0.413], ["O", "2c", 0, 0, 0.5], ["O", "4i", 0.3599, 0, 0.7012], ["O", "8j", 0.2263, 0.1388, 0.2355]], "relaxed_in": "r²SCAN", "starting_structure": "a calculated one from the Open Quantum Materials Database"}, "ground_state": {"method": "r²SCAN", "program": "dft", "energy_above_hull_meV_per_atom": 21, "band_gap_eV": 5.99, "magnetic_order": "none"}, "notes_on_the_results": {"notes": ["With 2% less and more volume (steps of 0.02 in ln V), and the shape and atoms relaxed, the pressure changes by +2.05 and −1.88 GPa, which is a bulk modulus of 98.4 GPa. Each 1% of volume changes a by 0.26%, b by 0.39% and c by 0.36%, and the angles too.", "The r²SCAN gap changes by +89 meV when squeezed and by −93 meV when stretched, so dE/d ln V is −4.54 eV and dE/dP is 46.1 meV per GPa.", "The least direct gap changes by +93 meV when squeezed and by −96 meV when stretched, so its dE/d ln V is −4.72 eV and its dE/dP is 48.0 meV per GPa.", "The remaining notes are on the crystal's structure and ground state.", "The crystal's relaxation began in space group Cm with 11 atoms in the primitive cell, and ended within 0.03 Å of the higher symmetry of space group C2/m.", "The crystal lies 21 meV per atom above another structure of this formula, in space group P4_1."]}, "run_times": {"this_property": ["r²SCAN relaxation in a fixed cell, 7 runs (11 atoms, 288 k-points): from 6 s (1 step) to 19 s (5 steps) on 16 vCPUs (AMD EPYC), summing to 93 s.", "r²SCAN single point with band energies, 3 runs (11 atoms, 75 k-points): from 13 s to 15 s (both of those: bands at 78 k-points) on 4 vCPUs (AMD EPYC), summing to 42 s.", "Together these used 28 vCPU-minutes."]}}